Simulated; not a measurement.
{"formula": "Sr2MgZn4Ge3", "space_group": "P-4m2", "property": "Bader charges", "method": {"name": "r²SCAN, with Bader's analysis of the density", "program": "our DFT code", "known_error": "In our tests on over 100 crystals, our DFT code's and VASP's mean charges of an element differed by 0.01 e in the median, and by about 0.3 e at most, in perchlorates, where our DFT code's match a calculation with all the electrons."}, "notes": ["Sites are numbered by element in the order of the structure's list, and are given only where an element's atoms differ by 0.05 e or more.", "A Bader charge is not an oxidation state: in a salt it's usually smaller, and in an alloy it also counts how the atoms share the space.", "Our own script averages the atoms' charges, and gives any maximum of the density on a bond between two like atoms of a non-metal or metalloid to those atoms.", "Electrons between the atoms, as in an electride, count as an atom's unless the density has a maximum there."], "structure": {"cell": {"a": 4.301, "c": 11.121}, "sites": [["Sr", "2g", 0, 0.5, 0.2631], ["Mg", "1a", 0, 0, 0], ["Zn", "1c", 0.5, 0.5, 0.5], ["Zn", "1d", 0, 0, 0.5], ["Zn", "2g", 0, 0.5, 0.8572], ["Ge", "1b", 0.5, 0.5, 0], ["Ge", "2g", 0, 0.5, 0.6312]], "relaxed_in": "r²SCAN", "starting_structure": "a calculated one from the Alexandria database"}, "values": {"mean_charges_e": {"Sr": 1.36, "Mg": 1.43, "Zn": -0.29, "Ge": -1.0}, "charges_of_unlike_sites_e": {"Zn1": 0.15, "Zn2": 0.14, "Zn3": -0.71, "Ge1": -1.06, "Ge2": -0.98}, "mean_basin_volumes_Å3": {"Sr": 19.1, "Mg": 7.7, "Zn": 20.1, "Ge": 26.5}}, "ground_state": {"method": "r²SCAN", "program": "our DFT code", "energy_above_hull_meV_per_atom": 50, "magnetic_order": "none"}, "run_times": {"this_property": ["Our DFT code, r²SCAN single point with Bader charges (10 atoms, 432 k-points): 42 s on 4 vCPUs (AMD EPYC)."]}}